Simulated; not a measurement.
{"formula": "ZrCrP", "space_group": "Pnma", "property": "relaxed structure and formation energy", "method": {"name": "r²SCAN", "program": "dft", "known_error": "On magnetic metals in our tests, it missed measured formation enthalpies by 0.08 eV per atom and volumes by 2% on average. Its competing phases and elements may have used any of our builds. Put on one zero, their energies agreed within 0.13 meV per atom in nine of ten, but about one magnetic run in fifty ended in another state."}, "notes": ["A learned potential took the relaxation's first steps, and DFT finished it. No distortion of lower symmetry was looked for, except any that an order of spins or orbitals brings, so the crystal may be unstable against one.", "The hull is built from a list of measured and predicted phases of these elements, in the same method. Most of those were relaxed by a learned potential and then loosely by DFT, which in a few left the potential's cell as it was.", "In our tests the cohesive energies of 22 transition metals missed by 0.4 eV per atom on average, and a compound carries its elements' errors in proportion.", "The states at the Fermi level are averaged over about 0.1 eV.", "r²SCAN puts the magnetic metals Cr, Fe and Co too low in energy beside many of their compounds, so one that has been made can seem unstable, most of all where that element is among its competing phases. In our tests, the formation energies of CoSb, Co₂P, Zr₂Co, HfCo₂, FeGe, FeSi and Cr₃Si lay about 0.1 to 0.2 eV per atom above measured ones, but those of Pt's alloys with Cr or Fe (CrPt₃, FePt, FePt₃ and Fe₃Pt) lay about as far below.", "r²SCAN can give a metal moments that are too large, or that the real one lacks, and can choose the wrong order.", "r²SCAN's large moments on Cr made several metals' volumes over 5% too large in our tests."], "values": {"formation_energy_eV_per_atom": -1.017, "energy_above_hull_meV_per_atom": 21, "cohesive_energy_eV_per_atom": 5.2, "band_gap_eV": 0.0, "states_at_fermi_level_per_eV_per_atom": 0.26, "unenhanced_sommerfeld_coefficient_mJ_per_K2_per_mol_of_atoms": 0.62, "density_g_per_cm3": 6.27, "volume_Å3_per_atom": 15.38, "magnetic_order": "antiferromagnetic", "kind_of_order_is_decided_in_this_method": true, "net_moment_μB_per_formula_unit": 0.0, "dimensions_of_bonding": 3, "is_polar": false, "nearest_neighbours_Å": {"Cr–P": 2.45, "Zr–P": 2.68}, "neighbours": {"Zr": "5 P (2 at 2.68, 2 at 2.73 and 1 at 2.81 Å), 6 Cr at 2.98 to 3.08 Å and 4 Zr (2 at 3.27 and 2 at 3.43 Å)", "Cr": "4 P (3 at 2.45 and 1 at 2.51 Å), 2 Cr at 2.72 Å and 6 Zr at 2.98 to 3.08 Å [CrP₄ tetrahedron, angles 96 to 119°]", "P": "4 Cr (3 at 2.45 and 1 at 2.51 Å) and 5 Zr (2 at 2.68, 2 at 2.73 and 1 at 2.81 Å)"}, "lowest_mixture_of_other_formulas": [{"formula": "ZrP", "space_group": "P6_3/mmc", "share_of_atoms": 0.667, "formation_energy_eV_per_atom": -1.557, "structure_is_from": "the Materials Project"}, {"formula": "Cr", "share_of_atoms": 0.333}], "energy_above_that_mixture_meV_per_atom": 21}, "structure": {"cell": {"a": 6.449, "b": 3.738, "c": 7.659}, "sites": [["Zr", "4c", 0.0275, 0.25, 0.1735], ["Cr", "4c", 0.137, 0.25, 0.5571], ["P", "4c", 0.2674, 0.25, 0.8666]], "relaxed_in": "r²SCAN", "before_relaxation": {"source": "a calculated one from the Materials Project", "space_group": "Pnma", "cell": {"a": 6.441, "b": 3.66, "c": 7.604}, "sites": [["Zr", "4c", 0.0351, 0.25, 0.1723], ["Cr", "4c", 0.1311, 0.25, 0.5537], ["P", "4c", 0.2665, 0.25, 0.8648]]}}, "notes_on_the_results": {"notes": ["Through its 5 P, Zr shares edges with 6 Zr and 6 Cr, and corners with 8 Zr (Zr–P–Zr 136 to 139°) and 8 Cr. Through its 4 P, Cr shares edges with 6 Zr and 2 Cr, and corners with 8 Zr and 8 Cr (Cr–P–Cr 99 to 130°).", "The formation energy is relative to ω-Zr (lower in r²SCAN than its usual form), antiferromagnetic bcc Cr and black P (measured enthalpies usually start from red P or else from white P, which lies higher).", "Another structure of this formula, one built by analogy with a form of ZrMoP, in space group P-62m, lies 52 meV per atom above the crystal.", "The relaxed crystal is itself among the listed phases, one from the Materials Project, and the Materials Project or the COD lists a sample in its space group.", "It has no gap, as the valence and conduction bands overlap, by at least 0.33 eV."]}, "run_times": {"relaxation_and_ground_state": ["r²SCAN single point, 2 runs (12 atoms): 13 s (270 k-points, light settings) and 16 s (60 k-points, spin-polarised) on 4 vCPUs (AMD EPYC).", "r²SCAN single point, 15 runs (spin-polarised): from 9 s (12 atoms, 270 k-points, light settings) to 31 s (24 atoms, 135 k-points, light settings) on 16 vCPUs (AMD EPYC), summing to 4.1 min.", "r²SCAN relaxation, 2 runs (12 atoms, spin-polarised): 27 s (216 k-points, 6 steps) and 45 s (224 k-points, 16 steps) on 16 vCPUs (AMD EPYC).", "r²SCAN single point with band energies, 4 runs (12 atoms, 480 k-points, spin-polarised): from 27 s (bands at 32 k-points) to 78 s (bands at 692 k-points) on 16 vCPUs (AMD EPYC), summing to 2.9 min.", "Together these used 2.2 vCPU-hours."]}}